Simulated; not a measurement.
{"formula": "SiSe2", "space_group": "Ibam", "property": "relaxed structure and ground state", "method": {"name": "B3LYP", "program": "dft", "in_general": "The crystal is relaxed with density functional theory in a plane-wave PAW code, using B3LYP, a hybrid functional that was fitted to molecules, with a fifth of exact exchange, with spin. DFT starts from a learned potential's guess (PET-MAD or PET-OMat) where that lies near the starting structure, and from the starting structure too where the guess goes far. A few collinear magnetic orders are tried wherever a moment survives, and the relaxation keeps the starting symmetry unless such an order lowers it. All this is at 0 K, for perfectly ordered crystals, without zero-point energy, spin–orbit coupling, a Hubbard U or long-range dispersion forces. Here r²SCAN relaxes each crystal first and searches its magnetic orders. B3LYP then relaxes it again on a coarser k-mesh, and its energy is corrected to the usual mesh by the change that r²SCAN shows between the two. In HSE06, where we tested it, that leaves an error of about 2 meV per atom in an insulator, and up to 20 in a metal. Where both functionals give a crystal no moments and a gap of over 0.15 eV, and r²SCAN shows that the coarser mesh displaces its structure, that is corrected in the same way."}, "caution": "Some of these results are doubtful; see the notes after them.", "values": {"volume_Å3_per_atom": 88.69, "density_g_per_cm3": 1.16, "formation_energy_eV_per_atom": -0.534, "band_gap_eV": 3.89, "least_direct_gap_eV": 4.25, "magnetic_order": "none"}, "structure": {"cell": {"a": 10.266, "b": 17.282, "c": 5.999}, "sites": [["Si", "4a", 0, 0, 0.25], ["Se", "8j", 0.1201, 0.0713, 0]], "relaxed_in": "B3LYP", "starting_structure": "a measured one from the Crystallography Open Database", "before_relaxation": {"space_group": "Ibam", "cell": {"a": 5.998, "b": 9.669, "c": 5.851}, "sites": [["Si", "4a", 0, 0, 0.25], ["Se", "8j", 0.2116, 0.1234, 0]]}}, "measured": ["The calculation began from the structure of COD 2107125 (Peters and Krebs, Acta Crystallographica B 38, 1270, 1982)."], "notes_on_the_results": {"notes": ["Relaxed SiSe₂: space group Ibam, 6 atoms in the primitive cell, 88.69 Å³ per atom, 1.16 g/cm³", "Neighbours: Si has 4 Se at 2.30 Å [SiSe₄ tetrahedron, angles 99 to 115°]. Se has 2 Si at 2.30 Å (81° apart). The shortest Si–Si distance is 3.00 Å.", "The strongest bonds, judged by their lengths, form chains, and the shortest contact between those is Se–Se at 7.37 Å.", "Formation energy: −0.534 eV per atom, from Si (space group Fd-3m) and trigonal Se (space group P3_121).", "Magnetism: no moments.", "r²SCAN had relaxed the crystal to 30.58 Å³ per atom.", "Band gap (B3LYP): 3.89 eV, indirect, from the zone-boundary point k = (0, 1, 0) to a point near k = (0, 1, 0.4). The least direct gap is 4.25 eV, at a point near k = (0, 1, 0.17). On this structure r²SCAN's gap is 2.95 eV, from the zone-boundary point k = (0.5, 0.5, 0) to a point near k = (0, 1, 0.4), and its least direct gap is 3.31 eV. Here k is in the reciprocal axes of the conventional cell."], "on_the_method": {"caveats": ["Its layers, chains or molecules are all but unbound in this functional, so its volume probably depends on where the relaxation stopped."]}}, "run_times": {"this_calculation": ["r²SCAN single point, 3 runs (6 atoms): from 6 s (48 k-points, spin-polarised) to 9 s (80 k-points) on 4 vCPUs, summing to 21 s.", "r²SCAN relaxation (6 atoms, 48 k-points, 7 steps): 11 s on 4 vCPUs (Intel Xeon).", "r²SCAN relaxation (6 atoms, 240 k-points, 2 steps): 4 s on 16 vCPUs (AMD EPYC).", "B3LYP relaxation, 2 runs (6 atoms): 53 s (16 k-points, 2 steps) and 3.6 min (32 k-points, 21 steps) on 16 vCPUs (Intel Xeon).", "r²SCAN single point with band energies, 2 runs (6 atoms, 24 k-points): 9 s (bands at 26 k-points) and 13 s (bands at 45 k-points) on 4 vCPUs (Intel Xeon).", "B3LYP single point with band energies (6 atoms, 32 k-points, bands at 4 k-points): 20 s on 32 vCPUs (AMD EPYC).", "Together these used 87 vCPU-minutes."]}}